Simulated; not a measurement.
{"property": "how strain changes a hop's barrier", "host": "fluorite-type CaF2", "formula": "CaF2", "defect": "Ni on a site of Ca paired with a vacancy of Ca", "symbol": "Ni_Ca–v_Ca", "method": "Plane-wave PAW DFT, in a supercell of 120 sites with one k-point away from Γ, Gaussian smearing of 0.01 eV and no symmetry, at 0 K and without vibrations, dispersion or spin–orbit coupling. The starts are the lowest form and the highest saddle of the lowest path for long-range travel that a search with elastic bands had found in r²SCAN, without strain and with an older build. That path keeps the vacancy within 5.5 Å of the guest. r²SCAN relaxed the atoms to 0.005 eV/Å without strain, and to 0.01 at each strain of the series. The saddle, to twice those forces, came from a minimum-mode search that tested its curvature and order once but not its ends, and was mostly followed by relaxations across that mode and our own Newton steps along it. HSE06 and PBEsol each moved the atoms again, without strain. Each method has its own lattice and elastic constants, and its cutoff's middle is 570 eV in r²SCAN, 510 eV in HSE06 and 510 eV in PBEsol. Each relaxed cell was searched for lower electronic states, with an open shell's net spin held. A strained one starts from the unstrained structure and magnetic order, so another form may come lower under strain. Dipoles come from the stress less the perfect supercell's, averaged over the defect's own symmetry. Charged formation energies have Kumagai and Oba's correction, with r²SCAN's static permittivity and its slope in the strain. Their dipoles take the band edge's own slope, in place of the program's estimated offset. A barrier is a plain difference of energies.", "known_error": "This kind missed its check against measurements. The main methods missed five measured migration volumes, all small, by 93% of their mean size on average. Only one was in a host with a gap, germanium, where r²SCAN has the right sign but over twice the size. No saddle's anisotropy was checked. A migration volume can depend on the supercell's size, mostly in oxides and Ge. In r²SCAN a larger supercell changed 13 of 77 migration volumes by over 10% and 0.5 Å³, with a median of 19% among those. Ten of them were among the 32 in oxides, and two among the five in Ge.", "definitions": "Strain and stress are positive in tension. The conventional cell's a lies along x and its b in the plane of x and y, and tensors are listed as xx, yy, zz, yz, xz and xy. The elastic dipole is minus the formation energy's slope in the strain, with the atoms' chemical potentials fixed. The relaxation volume is that energy's slope in the pressure, where 1 Å³ is 6.24 meV/GPa. It's the crystal's change of volume at a fixed number of sites. An atom's listed neighbours are only its nearest, and may leave out bonds that are over about a tenth longer. So these volumes and the series leave out the new site that a vacancy's atom may take elsewhere, which its formation volume and enthalpy would include. A charged defect's values depend on where its electrons go, and have the Fermi level tied to the valence band's top unless they name the conduction band. Where a strain splits either edge, dipoles and slopes take its mean. The barrier is the saddle's energy over the lowest form's, which needn't lie beside it, and leaves out the defect's formation. The migration dipole is the saddle's less the mean over the lowest form's orientations, and a positive migration volume means that pressure raises the barrier. Under biaxial strain the crystal is a film on the named plane with a free face, and under uniaxial stress a bar along the named direction with free sides, both by linear elasticity. Slopes are for the printed orientation under each equivalent plane or direction. The series takes at each sign the one that lowers the energy most, as if the defect could turn, and does so for the form and the saddle separately, so it gives the easiest copy of this hop, which needn't be enough for long-range travel. The barrier's slopes hold only while a strain splits the lowest form's orientations by less than kT.", "notes": ["Another saddle on the path lay within 0.15 eV of this one, and could become the highest under strain.", "This charge needn't be the stable one at a given Fermi level.", "The series changes the barrier by more than the margin at which the search met another form. No such rival was strained, so at the larger strains this needn't be the barrier to travel.", "All the methods share a supercell and k-point that needn't have the host's symmetry. Where an unpaired electron has nearly equal orbitals to choose from, that can pick one or turn the dipole.", "In r²SCAN the correction for the charge's images gives +5 Å³ of the relaxation volume of the lowest form, which is less sure for that."], "host_crystal": {"space_group": "Fm-3m", "a_b_c_Å": {"r²SCAN": [5.438, 5.438, 5.438], "HSE06": [5.468, 5.468, 5.468], "PBEsol": [5.42, 5.42, 5.42]}, "volume_per_atom_Å3": {"r²SCAN": 13.4, "HSE06": 13.62, "PBEsol": 13.27}, "bulk_modulus_GPa": {"r²SCAN": 89, "HSE06": 83, "PBEsol": 86}, "elastic_constants_in_r²SCAN_GPa": {"C11": 172, "C12": 48, "C44": 35}, "band_gap_eV": {"r²SCAN": 8.03, "HSE06": 9.34, "PBEsol": 7.24}, "gap_under_pressure_meV_per_GPa": {"r²SCAN": 67.1, "HSE06": 76.0, "PBEsol": 67.5}}, "lowest_form": {"charge": -2, "net_spin_μB": 2, "structure_in_r²SCAN": {"point_group_within_0.04_Å": "1", "in_words": "One Ni has 6 F at 2.00 to 2.17 Å, and lies on a site of Ca, which in the perfect crystal has 8 neighbours at a mean 2.35 Å. A site of Ca, which in the perfect crystal has 8 neighbours at a mean 2.35 Å, is empty, with 6 F at 2.53 to 2.60 Å and 2 F at 2.79 to 2.80 Å from its middle. The host's other largest moves are F by 0.53 Å, F by 0.52 Å, F by 0.45 Å and F by 0.41 Å. The largest moments, in μB, are 1.78 on Ni.", "nearest_atoms_Å": ["Ni -1.38 -1.37 0.00", "F -0.26 -0.43 -1.37", "F -0.44 -0.26 1.38", "F -2.65 -2.47 1.28", "F -2.49 -2.65 -1.30", "F -2.73 -0.08 -1.09", "F -0.08 -2.72 1.10", "F 2.83 -0.10 1.46", "F -0.10 2.82 -1.44", "F 2.89 2.84 -1.49", "F 2.85 -0.12 -1.51", "F -0.12 2.86 1.51", "F 2.88 2.87 1.50", "F 0.24 -2.97 -1.57", "F -2.99 0.26 1.60"]}, "Bader_charges_and_volumes_in_r²SCAN": "Ni +1.49 e and 9.7 Å³; the perfect host's Ca +1.69 e and 11.3 Å³; the perfect host's F -0.85 e and 14.4 Å³", "elastic_dipole_eV": {"r²SCAN": [6.7, 6.3, 2.9, 2.7, -2.6, -1.6], "HSE06": [7.5, 7.2, 3.8, 2.6, -2.5, -1.5], "PBEsol": [6.8, 6.5, 3.2, 2.6, -2.5, -1.4]}, "relaxation_volume_Å3": {"r²SCAN": 9.5, "HSE06": 11.9, "PBEsol": 10.3}, "relaxation_volume_with_the_Fermi_level_at_the_conduction_band_Å3": {"r²SCAN": -12.0, "HSE06": -12.5, "PBEsol": -11.4}}, "saddle": {"charge": -2, "net_spin_μB": 2, "structure_in_r²SCAN": {"point_group_within_0.04_Å": "1", "in_words": "One Ni has 6 F at 1.99 to 2.09 Å, and lies 0.24 Å from a site of Ca, which in the perfect crystal has 8 neighbours at a mean 2.35 Å. One F has 1 Ni at 1.99 Å and 2 Ca at 2.13 to 2.24 Å, and lies 0.90 Å from a site of F, which in the perfect crystal has 4 neighbours at a mean 2.35 Å. One Ca lies between the sites, with 2 F at 2.11 to 2.13 Å, 2 F at 2.28 to 2.29 Å, 1 F at 2.46 Å and 1 Ni at 3.00 Å. A site of Ca, which in the perfect crystal has 8 neighbours at a mean 2.35 Å, is empty, with 7 F at 2.48 to 2.63 Å and 1 F at 3.05 Å from its middle. A site of Ca, which in the perfect crystal has 8 neighbours at a mean 2.35 Å, is empty, with 8 F at 2.29 to 2.86 Å from its middle. The host's other largest moves are F by 0.74 Å, F by 0.62 Å, F by 0.49 Å and F by 0.48 Å. The largest moments, in μB, are 1.75 on Ni.", "nearest_atoms_Å": ["Ni -1.86 -0.94 -1.06", "F -1.15 0.29 0.33", "Ca 0.86 -0.35 0.06", "F -2.81 -2.18 -2.36", "F -0.34 -0.03 -2.07", "F -3.07 -1.96 0.22", "F -2.98 0.41 -2.12", "F -0.50 -2.19 -0.09", "F 2.74 0.56 0.31", "Ca -1.75 1.92 1.75", "F 2.28 -2.13 0.21", "F -0.37 -2.27 3.06", "F -3.51 0.89 0.71", "F -0.35 0.61 3.05", "F 2.47 0.33 -2.40", "F -0.40 3.27 -2.45", "F 2.55 -2.30 3.12", "F 2.56 3.30 -2.48", "F -0.40 3.26 0.48", "F 2.56 0.62 3.16"]}, "Bader_charges_and_volumes_in_r²SCAN": "Ni +1.46 e and 9.2 Å³; F -0.79 e and 14.3 Å³; Ca +1.69 e and 13.5 Å³", "elastic_dipole_eV": {"r²SCAN": [17.4, 10.0, 6.2, 5.7, -2.3, -1.8], "HSE06": [18.3, 11.6, 8.1, 5.3, -2.3, -2.1], "PBEsol": [17.1, 10.8, 7.0, 5.1, -2.3, -1.9]}, "relaxation_volume_Å3": {"r²SCAN": 20.0, "HSE06": 24.3, "PBEsol": 21.6}, "relaxation_volume_with_the_Fermi_level_at_the_conduction_band_Å3": {"r²SCAN": -1.5, "HSE06": 0.0, "PBEsol": -0.1}}, "hop": {"largest_moves_between_its_ends": "Ca by (-0.1, 0.6, -1.9) Å", "barrier_eV": {"r²SCAN": 1.58, "HSE06": 1.46, "PBEsol": 1.42}, "migration_dipole_eV": {"r²SCAN": [12.2, 4.8, 1.0, 5.7, -2.3, -1.8], "HSE06": [12.2, 5.6, 2.0, 5.3, -2.3, -2.1], "PBEsol": [11.6, 5.4, 1.6, 5.1, -2.3, -1.9]}, "migration_volume_Å3": {"r²SCAN": 10.7, "HSE06": 12.7, "PBEsol": 11.5}, "slopes_of_the_barrier": {"meV_per_%_of_biaxial_strain": {"(0 0 1)": {"r²SCAN": -165, "HSE06": -168, "PBEsol": -161}, "(0 1 0)": {"r²SCAN": -104, "HSE06": -113, "PBEsol": -102}, "(1 0 0)": {"r²SCAN": 11, "HSE06": -12, "PBEsol": -4}}, "meV_per_%_of_strain_under_uniaxial_stress": {"[1 1 0]": {"r²SCAN": -16, "HSE06": -12, "PBEsol": -14}, "[1 -1 0]": {"r²SCAN": -71, "HSE06": -75, "PBEsol": -69}, "[1 0 -1]": {"r²SCAN": -61, "HSE06": -63, "PBEsol": -60}, "[0 1 1]": {"r²SCAN": -81, "HSE06": -81, "PBEsol": -77}, "[1 0 1]": {"r²SCAN": 6, "HSE06": 5, "PBEsol": 8}, "[0 1 -1]": {"r²SCAN": 87, "HSE06": 75, "PBEsol": 75}}}, "classical_rates_with_an_assumed_prefactor_of_1e13_per_s": {"at_400_°C": {"log10_of_hops_per_s": {"r²SCAN": 1.2, "HSE06": 2.1, "PBEsol": 2.4}, "factor_at_1_GPa_of_pressure": {"r²SCAN": 0.31, "HSE06": 0.26, "PBEsol": 0.29}, "range_of_the_methods_in_decades": 1.2}}}, "agreement_of_the_methods": "Each of the defect's volumes and slopes has 3 methods. Of the 13 that aren't close to zero, they differ on the sign of 1 (the biaxial slope for the barrier on (1 0 0)), and their range is a median 13% of the largest size.", "series_in_r²SCAN": {"hydrostatic_pressure": {"volume_change_%": [-1.5, 0.0, 1.5], "pressure_GPa": [1.39, 0.0, -1.29], "lowest_form": {"mean_distance_from_Ni_to_its_6_nearest_F_Å": [2.094, 2.097, 2.101], "mean_distance_from_an_empty_site_of_Ca_to_its_neighbours_Å": [2.596, 2.627, 2.658]}, "saddle": {"mean_distance_from_Ni_to_its_6_nearest_F_Å": [2.035, 2.04, 2.045], "mean_distance_from_an_empty_site_of_Ca_to_its_neighbours_less_any_that_has_left_its_site_Å": [2.551, 2.577, 2.602]}, "barrier_eV": [1.665, 1.578, 1.485]}, "biaxial_strain_on_(0 0 1)_unless_another_is_named": {"strain_%": [-2.0, -1.0, 0.0, 1.0, 2.0], "stress_GPa": [-4.1, -1.99, 0.0, 1.87, 3.64], "volume_change_per_unit_strain": 1.44, "lowest_form": {"plane": ["(1 0 0)", "(1 0 0)", null, "(0 0 1)", "(0 0 1)"], "mean_distance_from_Ni_to_its_6_nearest_F_Å": [2.087, 2.092, 2.097, 2.099, 2.101], "mean_distance_from_an_empty_site_of_Ca_to_its_neighbours_Å": [2.573, 2.6, 2.627, 2.662, 2.697]}, "saddle": {"plane": ["(1 0 0)", "(1 0 0)", null, "(0 0 1)", "(0 0 1)"], "mean_distance_from_Ni_to_its_6_nearest_F_Å": [2.032, 2.036, 2.04, 2.045, 2.05], "mean_distance_from_an_empty_site_of_Ca_to_its_neighbours_less_any_that_has_left_its_site_Å": [2.526, 2.55, 2.577, 2.601, 2.626]}, "barrier_eV": [1.561, 1.578, 1.578, 1.45, 1.32]}, "uniaxial_stress_along_[1 1 0]_unless_another_is_named": {"strain_%": [-1.0, 0.0, 1.0], "stress_GPa": [-1.04, 0.0, 1.02], "volume_change_per_unit_strain": 0.38, "lowest_form": {"direction": ["[0 1 -1]", null, "[1 0 -1]"], "mean_distance_from_Ni_to_its_6_nearest_F_Å": [2.092, 2.097, 2.094], "mean_distance_from_an_empty_site_of_Ca_to_its_neighbours_Å": [2.62, 2.627, 2.635]}, "saddle": {"direction": ["[0 1 -1]", null, "[0 1 1]"], "mean_distance_from_Ni_to_its_6_nearest_F_Å": [2.039, 2.04, 2.04], "mean_distance_from_an_empty_site_of_Ca_to_its_neighbours_less_any_that_has_left_its_site_Å": [2.569, 2.577, 2.583]}, "barrier_eV": [1.534, 1.578, 1.532]}}, "run_times": ["r²SCAN relaxation and search for lower states of the perfect supercell, in the DFT code (120 atoms): 142 s on 8 vCPUs (AMD EPYC).", "r²SCAN relaxation and search for lower states, in the DFT code (119 atoms): 253 s on 8 vCPUs (AMD EPYC 9755).", "r²SCAN relaxations and searches for lower states under strain of the perfect supercell, in the DFT code, 6 runs (120 atoms): 169 to 354 s each on 8 vCPUs (AMD EPYC, Intel Xeon).", "r²SCAN relaxations and searches for lower states under strain, in the DFT code (119 atoms): 2,118 s on 8 vCPUs (AMD EPYC 9755).", "r²SCAN saddle search and search for lower states, in the DFT code (119 atoms): 1,475 s on 8 vCPUs (AMD EPYC 9755).", "r²SCAN saddle searches and searches for lower states under strain, in the DFT code (119 atoms): 2,538 s on 8 vCPUs (AMD EPYC 9755).", "HSE06 relaxation and search for lower states of the perfect supercell, in the DFT code (120 atoms): 22 s on one H200.", "HSE06 relaxation and search for lower states, in the DFT code (119 atoms): 29 s on one H100.", "HSE06 saddle search and search for lower states, in the DFT code (119 atoms): 32 s on one H100.", "PBEsol relaxation and search for lower states of the perfect supercell, in the DFT code (120 atoms): 75 s on 8 vCPUs (AMD EPYC).", "PBEsol relaxation and search for lower states, in the DFT code (119 atoms): 165 s on 8 vCPUs (AMD EPYC 9755).", "PBEsol saddle search and search for lower states, in the DFT code (119 atoms): 220 s on 8 vCPUs (AMD EPYC 9755)."]}